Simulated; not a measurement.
{"formula": "Ba3YB9O18", "space_group": "P6_3/m", "property": "dielectric response", "method": {"name": "r²SCAN perturbation theory, at 0 K", "program": "dft", "known_error": "In our tests against measurements, in r²SCAN, electronic permittivities of main-group and closed-shell compounds were typically 4% too high (65 crystals)."}, "notes": ["The indices and the reflectance, at normal incidence, hold well below the gap and above the vibrations, and the polarisability is by Clausius and Mossotti's relation. A single permittivity is a mean over directions, and the single index and the reflectance follow from the mean electronic permittivity. The principal indices are listed lowest first, and the birefringence is their spread.", "Tensors have x along a and y in the plane of a and b, and a Born tensor is that of the atom at its site's listed position, with a row for each direction of the field. An element's sites are numbered in the structure's order.", "The listed frequencies are harmonic, at Γ and transverse, with each degenerate set given once, and a negative one is imaginary. Stability away from Γ wasn't calculated.", "The remaining notes are on the crystal's structure and ground state.", "The gap in r²SCAN is typically 20 to 30% too narrow, by our tests."], "values": {"static_permittivity": null, "electronic_permittivity": 2.83, "ionic_permittivity": null, "refractive_index": 1.68, "principal_refractive_indices": [1.607, 1.718, 1.718], "birefringence": 0.111, "reflectance_below_the_gap": 0.065, "electronic_polarisability_Å3_per_formula_unit": 34.4, "static_permittivity_tensor": null, "electronic_permittivity_tensor": [[2.95, 0, 0], [0, 2.95, 0], [0, 0, 2.58]], "born_charges_e": [{"site": "Ba1", "mean": 2.71, "tensor": [[2.94, 0, 0], [0, 2.94, 0], [0, 0, 2.26]]}, {"site": "Ba2", "mean": 2.71, "tensor": [[2.78, 0.03, 0], [-0.03, 2.78, 0], [0, 0, 2.58]]}, {"site": "Y", "mean": 3.89, "tensor": [[3.89, 0.36, 0], [-0.36, 3.89, 0], [0, 0, 3.89]]}, {"site": "B1", "mean": 2.12, "tensor": [[2.37, 0.29, 0], [0.39, 2.98, 0], [0, 0, 1.02]]}, {"site": "B2", "mean": 2.14, "tensor": [[2.41, 0.2, 0.01], [0.35, 3.06, 0.06], [0.08, 0.22, 0.93]]}, {"site": "O1", "mean": -1.82, "tensor": [[-2.4, -0.27, 0], [-0.26, -1.69, 0], [0, 0, -1.38]]}, {"site": "O2", "mean": -1.66, "tensor": [[-1.42, 0.17, 0], [0.1, -2.64, 0], [0, 0, -0.91]]}, {"site": "O3", "mean": -1.85, "tensor": [[-1.54, -0.13, 0.19], [-0.08, -2.62, -0.38], [0.2, -0.43, -1.38]]}, {"site": "O4", "mean": -1.61, "tensor": [[-1.44, 0.24, -0.01], [0.16, -2.6, 0.03], [0, 0.03, -0.8]]}], "infrared_active_frequencies_cm-1": [-38, 74, 91, 108, 112, 151, 157, 169, 179, 188, 256, 270, 328, 399, 406, 484, 499, 598, 655, 680, 684, 758, 781, 963, 976, 1123, 1220, 1260, 1406, 1427, 1513], "permittivity_that_each_adds": null, "other_optical_frequencies_cm-1": [32, 40, 42, 63, 66, 83, 85, 93, 107, 107, 118, 118, 126, 138, 147, 153, 157, 161, 172, 174, 175, 177, 179, 179, 184, 189, 219, 221, 221, 225, 241, 251, 262, 291, 337, 337, 352, 400, 404, 412, 412, 484, 498, 500, 501, 596, 599, 601, 611, 611, 637, 637, 656, 662, 663, 663, 664, 685, 699, 700, 735, 743, 753, 759, 781, 781, 781, 783, 783, 964, 971, 973, 977, 1117, 1117, 1123, 1123, 1123, 1226, 1239, 1257, 1272, 1403, 1406, 1410, 1426, 1504, 1518, 1532, 1541, 1545], "highest_polar_longitudinal_frequency_cm-1": 1524}, "structure": {"cell": {"a": 7.215, "c": 16.859}, "sites": [["Ba", "2a", 0, 0, 0.25], ["Ba", "4f", "1/3", "2/3", 0.1303], ["Y", "2b", 0, 0, 0], ["B", "6h", 0.4951, 0.1165, 0.25], ["B", "12i", 0.1647, 0.4495, 0.5824], ["O", "6h", 0.0814, 0.4143, 0.25], ["O", "6h", 0.458, 0.2905, 0.25], ["O", "12i", 0.0042, 0.2495, 0.5828], ["O", "12i", 0.1234, 0.62, 0.5816]], "relaxed_in": "r²SCAN", "starting_structure": "a measured one from the Crystallography Open Database"}, "ground_state": {"method": "r²SCAN", "program": "dft", "energy_above_hull_meV_per_atom": 8, "magnetic_order": "none"}, "notes_on_the_results": {"notes": ["The static permittivity is too unsure to count as a result. A vibration at Γ is imaginary, at 38i cm⁻¹, so in r²SCAN the crystal would distort, unless zero-point motion or heat holds it. The ions' response holds only at a minimum. Moving the atoms along the vibration at 38i cm⁻¹ would lower the space group to P6_3. From the electrons and the real vibrations alone, the static permittivity would be 8.66 in the plane of a and b and 6.08 along c, with a mean of 7.80. That leaves out a polar vibration that came out imaginary or at zero, so a real crystal's value may be far higher for a field along that vibration's dipole.", "The lowest optical vibration's kinetic energy is 81% Ba and 15% O, and the highest one's 74% B and 26% O.", "By site, the lowest vibration's kinetic energy is 78% Ba1.", "The structure's symmetry forbids piezoelectricity."]}, "run_times": {"this_property": ["r²SCAN DFPT Γ-point phonons, permittivity and Born charges with their ground state (62 atoms, 32 k-points, further k-points of its own for the field's response): 4.2 min on 16 vCPUs (AMD EPYC)."]}}